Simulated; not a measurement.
{"material": "amorphous Al₀.₈Er₀.₂O₁.₅ on 4H-SiC", "family": "amorphous insulators on GaN and silicon carbide", "design": {"channel": "4H-SiC", "host": "Al", "guest": "Er", "share": 0.2, "nitrogen": 0}, "what": "one periodic stack of amorphous Al₀.₈Er₀.₂O₁.₅ and 4H-SiC(0001), with two interfaces", "formula": "Al35Er9C120H24O78Si120", "method": "Quenched from the melt with the learned potential PET-MAD, and partly relaxed in r²SCAN (our DFT code) with the channel's inner planes held. The barriers use this stack's line-up, HSE06 edges for the channel, and dielectric-dependent PBE0 edges for the vibrating glass. The channel is two mirrored halves, whose backs are capped with hydrogen and face each other across a gap.", "check_against_measurements": {"summary": "Barriers for holes were compared with 18 photoemission values from three groups, mostly of simple oxides on GaN. A change of insulator within one group's values was 0.63 eV off, against 1.03 eV for predicting no change, but among the metal oxides alone it was hardly better than predicting no change. Barriers for electrons failed the same check (1.6 eV off, no better than no change), and oxynitrides, the interface's own dipole and the other properties are unchecked.", "properties": {"barrier for holes": {"bar": "missed, with an error in a change of 0.63 eV, where 0.5 was allowed and predicting no change gives 1.03", "least_change_taken_as_resolved": "0.65 eV"}}, "failed": {"barrier for electrons": "an error in a change of 1.63 eV, against a bar of 0.50 and 1.60 for predicting no change"}}, "known_limit": "Against 12 measured cases on GaN and SiC, ten of this method's conduction edges were within about 0.8 eV, as often high as low. MgO's was about 3 eV too low, and that of an oxide of Al and Ti 1.5 eV too high. So a change in the barrier for electrons between insulators was no better than predicting none. Where our DFT code holds a lanthanide's 4f shell in the core, it uses pslibrary's PAW files with an added f projector. That projector was set by agreement with VASP, so a repeat in VASP isn't wholly independent.", "caveats": ["The learned potential treated Er as Y. DFT has Er with its 4f shell in the core, so the edges leave out any 4f levels.", "By our own rule, a cell is partly crystallised if its cations' strongest Bragg peak is over half a perfect crystal's. Glassy ones have 0.15 to 0.4 of it, and some lie between.", "The hybrid's gaps of these glasses can miss those of real films by about 2 eV either way. Silica's is 9.9 eV against a measured 8.9 (Afanas'ev and Stesmans, 2000), and MgO's barriers on GaN are 2.3 eV for holes and 0.1 for electrons, against a measured 1.2 and 2.8 (Supardan and colleagues, 2019)."], "against_photoemission": "This very pair wasn't compared. In the check's Al₂O₃ on 4H-SiC, the insulator's conduction edge over the channel's valence edge is 0.82 eV below one group's measured value, and the barrier for holes is 0.71 eV above one group's measured value. This design may miss by another amount.", "quench_ps": 13.8, "partly_crystallised": false, "strongest_bragg_peak_of_the_cations": 0.207, "barriers_ev": {"electrons": 0.767, "holes": 2.93}, "r2scan_gap_at_one_k_point_ev": 2.741, "largest_force_left_ev_angstrom": 0.083, "structure_from_learned_potential": {"lattice_angstrom": [[9.228, 5.328, 0.0], [-9.228, 5.328, 0.0], [0.0, 0.0, 45.173]], "sites_fractional": [["Si", 0.9895, 0.4964, 0.6076], ["Si", 0.1621, 0.8342, 0.6072], ["Si", 0.0003, 0.9997, 0.6061], ["Si", 0.1579, 0.3317, 0.6032], ["Si", 0.3314, 0.6663, 0.6075], ["Si", 0.3314, 0.1748, 0.6071], ["Si", 0.4953, 0.5034, 0.6047], ["Si", 0.6642, 0.8328, 0.6075], ["Si", 0.503, 0.0047, 0.609], ["Si", 0.6613, 0.3423, 0.607], ["Si", 0.8345, 0.672, 0.6069], ["Si", 0.8311, 0.1672, 0.6062], ["C", 0.1624, 0.6653, 0.5948], ["C", 0.3335, 0.0038, 0.5954], ["C", 0.1641, 0.1665, 0.5917], ["C", 0.3277, 0.501, 0.5918], ["C", 0.4976, 0.8357, 0.5938], ["C", 0.4957, 0.336, 0.5922], ["C", 0.6657, 0.6683, 0.5926], ["C", 0.8323, 0.9994, 0.5934], ["C", 0.6642, 0.1718, 0.5939], ["C", 0.8302, 0.5031, 0.5928], ["C", 0.9998, 0.8355, 0.5918], ["C", 0.9935, 0.335, 0.5916], ["Si", 0.1658, 0.6661, 0.5517], ["Si", 0.3337, 0.0008, 0.5519], ["Si", 0.1663, 0.166, 0.5503], ["Si", 0.3326, 0.5007, 0.5504], ["Si", 0.4995, 0.834, 0.5515], ["Si", 0.4993, 0.3335, 0.5506], ["Si", 0.6669, 0.6673, 0.5509], ["Si", 0.833, 0.9995, 0.5512], ["Si", 0.6659, 0.1674, 0.5515], ["Si", 0.8329, 0.5004, 0.551], ["Si", 0.9999, 0.8337, 0.5506], ["Si", 0.9984, 0.3339, 0.5504], ["C", 0.1667, 0.5, 0.5371], ["C", 0.3333, 0.8333, 0.5371], ["C", 0.1667, 1.0, 0.5371], ["C", 0.3333, 0.3333, 0.5371], ["C", 0.5, 0.6667, 0.5371], ["C", 0.5, 0.1667, 0.5371], ["C", 0.6667, 0.5, 0.5371], ["C", 0.8333, 0.8333, 0.5371], ["C", 0.6667, 1.0, 0.5371], ["C", 0.8333, 0.3333, 0.5371], ["C", 0.0, 0.6667, 0.5371], ["C", 0.0, 0.1667, 0.5371], ["Si", 0.1667, 0.5, 0.4952], ["Si", 0.3333, 0.8333, 0.4952], ["Si", 0.1667, 1.0, 0.4952], ["Si", 0.3333, 0.3333, 0.4952], ["Si", 0.5, 0.6667, 0.4952], ["Si", 0.5, 0.1667, 0.4952], ["Si", 0.6667, 0.5, 0.4952], ["Si", 0.8333, 0.8333, 0.4952], ["Si", 0.6667, 1.0, 0.4952], ["Si", 0.8333, 0.3333, 0.4952], ["Si", 0.0, 0.6667, 0.4952], ["Si", 0.0, 0.1667, 0.4952], ["C", 0.1667, 0.6667, 0.4812], ["C", 0.3333, 0.0, 0.4812], ["C", 0.1667, 0.1667, 0.4812], ["C", 0.3333, 0.5, 0.4812], ["C", 0.5, 0.8333, 0.4812], ["C", 0.5, 0.3333, 0.4812], ["C", 0.6667, 0.6667, 0.4812], ["C", 0.8333, 0.0, 0.4812], ["C", 0.6667, 0.1667, 0.4812], ["C", 0.8333, 0.5, 0.4812], ["C", 0.0, 0.8333, 0.4812], ["C", 0.0, 0.3333, 0.4812], ["Si", 0.1667, 0.6667, 0.4394], ["Si", 0.3333, 0.0, 0.4394], ["Si", 0.1667, 0.1667, 0.4394], ["Si", 0.3333, 0.5, 0.4394], ["Si", 0.5, 0.8333, 0.4394], ["Si", 0.5, 0.3333, 0.4394], ["Si", 0.6667, 0.6667, 0.4394], ["Si", 0.8333, 0.0, 0.4394], ["Si", 0.6667, 0.1667, 0.4394], ["Si", 0.8333, 0.5, 0.4394], ["Si", 0.0, 0.8333, 0.4394], ["Si", 0.0, 0.3333, 0.4394], ["C", 1.0, 0.5, 0.4256], ["C", 0.1667, 0.8333, 0.4256], ["C", 0.0, 0.0, 0.4256], ["C", 0.1667, 0.3333, 0.4256], ["C", 0.3333, 0.6667, 0.4256], ["C", 0.3333, 0.1667, 0.4256], ["C", 0.5, 0.5, 0.4256], ["C", 0.6667, 0.8333, 0.4256], ["C", 0.5, 1.0, 0.4256], ["C", 0.6667, 0.3333, 0.4256], ["C", 0.8333, 0.6667, 0.4256], ["C", 0.8333, 0.1667, 0.4256], ["Si", 1.0, 0.5, 0.3837], ["Si", 0.1667, 0.8333, 0.3837], ["Si", 0.0, 0.0, 0.3837], ["Si", 0.1667, 0.3333, 0.3837], ["Si", 0.3333, 0.6667, 0.3837], ["Si", 0.3333, 0.1667, 0.3837], ["Si", 0.5, 0.5, 0.3837], ["Si", 0.6667, 0.8333, 0.3837], ["Si", 0.5, 1.0, 0.3837], ["Si", 0.6667, 0.3333, 0.3837], ["Si", 0.8333, 0.6667, 0.3837], ["Si", 0.8333, 0.1667, 0.3837], ["C", 0.1667, 0.6667, 0.3697], ["C", 0.3333, 0.0, 0.3697], ["C", 0.1667, 0.1667, 0.3697], ["C", 0.3333, 0.5, 0.3697], ["C", 0.5, 0.8333, 0.3697], ["C", 0.5, 0.3333, 0.3697], ["C", 0.6667, 0.6667, 0.3697], ["C", 0.8333, 0.0, 0.3697], ["C", 0.6667, 0.1667, 0.3697], ["C", 0.8333, 0.5, 0.3697], ["C", 0.0, 0.8333, 0.3697], ["C", 0.0, 0.3333, 0.3697], ["H", 0.1667, 0.6667, 0.3461], ["H", 0.3333, 0.0, 0.3461], ["H", 0.1667, 0.1667, 0.3461], ["H", 0.3333, 0.5, 0.3461], ["H", 0.5, 0.8333, 0.3461], ["H", 0.5, 0.3333, 0.3461], ["H", 0.6667, 0.6667, 0.3461], ["H", 0.8333, 0.0, 0.3461], ["H", 0.6667, 0.1667, 0.3461], ["H", 0.8333, 0.5, 0.3461], ["H", 0.0, 0.8333, 0.3461], ["H", 0.0, 0.3333, 0.3461], ["Si", 0.0026, 0.5047, 0.9979], ["Si", 0.1694, 0.836, 0.9991], ["Si", 0.0047, 0.0048, 0.9993], ["Si", 0.1782, 0.3406, 0.9976], ["Si", 0.3364, 0.669, 0.0005], ["Si", 0.3386, 0.1694, 0.0005], ["Si", 0.5088, 0.5074, 0.0003], ["Si", 0.6691, 0.8375, 0.0005], ["Si", 0.5037, 0.0006, 0.0011], ["Si", 0.669, 0.3342, 0.9992], ["Si", 0.8371, 0.6703, 0.0014], ["Si", 0.8362, 0.1683, 0.9984], ["C", 0.1696, 0.6692, 0.0134], ["C", 0.3366, 0.0016, 0.0137], ["C", 0.1716, 0.1712, 0.0128], ["C", 0.3387, 0.5039, 0.0138], ["C", 0.5022, 0.8351, 0.0144], ["C", 0.5038, 0.3372, 0.0137], ["C", 0.6718, 0.6725, 0.0144], ["C", 0.837, 0.0028, 0.0136], ["C", 0.6702, 0.1681, 0.0137], ["C", 0.8349, 0.5007, 0.0136], ["C", 0.0045, 0.8383, 0.0139], ["C", 0.0061, 0.337, 0.0111], ["Si", 0.1668, 0.6669, 0.0553], ["Si", 0.3336, 0.9999, 0.0557], ["Si", 0.1674, 0.1678, 0.0553], ["Si", 0.3336, 0.5002, 0.0556], ["Si", 0.5002, 0.8336, 0.0561], ["Si", 0.5007, 0.3341, 0.0556], ["Si", 0.6675, 0.6677, 0.0561], ["Si", 0.8341, 0.0004, 0.0555], ["Si", 0.6676, 0.1671, 0.0556], ["Si", 0.8335, 0.4996, 0.0554], ["Si", 0.0009, 0.8345, 0.0557], ["Si", 0.0014, 0.3342, 0.0545], ["C", 0.1667, 0.5, 0.0696], ["C", 0.3333, 0.8333, 0.0696], ["C", 0.1667, 1.0, 0.0696], ["C", 0.3333, 0.3333, 0.0696], ["C", 0.5, 0.6667, 0.0696], ["C", 0.5, 0.1667, 0.0696], ["C", 0.6667, 0.5, 0.0696], ["C", 0.8333, 0.8333, 0.0696], ["C", 0.6667, 1.0, 0.0696], ["C", 0.8333, 0.3333, 0.0696], ["C", 0.0, 0.6667, 0.0696], ["C", 0.0, 0.1667, 0.0696], ["Si", 0.1667, 0.5, 0.1115], ["Si", 0.3333, 0.8333, 0.1115], ["Si", 0.1667, 1.0, 0.1115], ["Si", 0.3333, 0.3333, 0.1115], ["Si", 0.5, 0.6667, 0.1115], ["Si", 0.5, 0.1667, 0.1115], ["Si", 0.6667, 0.5, 0.1115], ["Si", 0.8333, 0.8333, 0.1115], ["Si", 0.6667, 1.0, 0.1115], ["Si", 0.8333, 0.3333, 0.1115], ["Si", 0.0, 0.6667, 0.1115], ["Si", 0.0, 0.1667, 0.1115], ["C", 0.1667, 0.6667, 0.1254], ["C", 0.3333, 0.0, 0.1254], ["C", 0.1667, 0.1667, 0.1254], ["C", 0.3333, 0.5, 0.1254], ["C", 0.5, 0.8333, 0.1254], ["C", 0.5, 0.3333, 0.1254], ["C", 0.6667, 0.6667, 0.1254], ["C", 0.8333, 0.0, 0.1254], ["C", 0.6667, 0.1667, 0.1254], ["C", 0.8333, 0.5, 0.1254], ["C", 0.0, 0.8333, 0.1254], ["C", 0.0, 0.3333, 0.1254], ["Si", 0.1667, 0.6667, 0.1672], ["Si", 0.3333, 0.0, 0.1672], ["Si", 0.1667, 0.1667, 0.1672], ["Si", 0.3333, 0.5, 0.1672], ["Si", 0.5, 0.8333, 0.1672], ["Si", 0.5, 0.3333, 0.1672], ["Si", 0.6667, 0.6667, 0.1672], ["Si", 0.8333, 0.0, 0.1672], ["Si", 0.6667, 0.1667, 0.1672], ["Si", 0.8333, 0.5, 0.1672], ["Si", 0.0, 0.8333, 0.1672], ["Si", 0.0, 0.3333, 0.1672], ["C", 1.0, 0.5, 0.181], ["C", 0.1667, 0.8333, 0.181], ["C", 0.0, 0.0, 0.181], ["C", 0.1667, 0.3333, 0.181], ["C", 0.3333, 0.6667, 0.181], ["C", 0.3333, 0.1667, 0.181], ["C", 0.5, 0.5, 0.181], ["C", 0.6667, 0.8333, 0.181], ["C", 0.5, 1.0, 0.181], ["C", 0.6667, 0.3333, 0.181], ["C", 0.8333, 0.6667, 0.181], ["C", 0.8333, 0.1667, 0.181], ["Si", 1.0, 0.5, 0.223], ["Si", 0.1667, 0.8333, 0.223], ["Si", 0.0, 0.0, 0.223], ["Si", 0.1667, 0.3333, 0.223], ["Si", 0.3333, 0.6667, 0.223], ["Si", 0.3333, 0.1667, 0.223], ["Si", 0.5, 0.5, 0.223], ["Si", 0.6667, 0.8333, 0.223], ["Si", 0.5, 1.0, 0.223], ["Si", 0.6667, 0.3333, 0.223], ["Si", 0.8333, 0.6667, 0.223], ["Si", 0.8333, 0.1667, 0.223], ["C", 0.1667, 0.6667, 0.2369], ["C", 0.3333, 0.0, 0.2369], ["C", 0.1667, 0.1667, 0.2369], ["C", 0.3333, 0.5, 0.2369], ["C", 0.5, 0.8333, 0.2369], ["C", 0.5, 0.3333, 0.2369], ["C", 0.6667, 0.6667, 0.2369], ["C", 0.8333, 0.0, 0.2369], ["C", 0.6667, 0.1667, 0.2369], ["C", 0.8333, 0.5, 0.2369], ["C", 0.0, 0.8333, 0.2369], ["C", 0.0, 0.3333, 0.2369], ["H", 0.1667, 0.6667, 0.2606], ["H", 0.3333, 0.0, 0.2606], ["H", 0.1667, 0.1667, 0.2606], ["H", 0.3333, 0.5, 0.2606], ["H", 0.5, 0.8333, 0.2606], ["H", 0.5, 0.3333, 0.2606], ["H", 0.6667, 0.6667, 0.2606], ["H", 0.8333, 0.0, 0.2606], ["H", 0.6667, 0.1667, 0.2606], ["H", 0.8333, 0.5, 0.2606], ["H", 0.0, 0.8333, 0.2606], ["H", 0.0, 0.3333, 0.2606], ["Al", 0.3948, 0.713, 0.891], ["Al", 0.1655, 0.6596, 0.8656], ["O", 0.0103, 0.4849, 0.7816], ["O", 0.6762, 0.5759, 0.7435], ["Al", 0.9124, 0.0159, 0.886], ["Al", 0.4993, 0.857, 0.7276], ["O", 0.2335, 0.0906, 0.7413], ["O", 0.7181, 0.256, 0.6868], ["O", 0.3901, 0.406, 0.9145], ["Al", 0.4545, 0.3826, 0.6705], ["O", 0.593, 0.0795, 0.8532], ["Al", 0.5031, 0.836, 0.9439], ["O", 0.1121, 0.8808, 0.6978], ["O", 0.8311, 0.1549, 0.9625], ["O", 0.4179, 0.1653, 0.8164], ["O", 0.8719, 0.2505, 0.8133], ["O", 0.7932, 0.9211, 0.9151], ["O", 0.356, 0.6731, 0.9636], ["Al", 0.1577, 0.1837, 0.6594], ["O", 0.7716, 0.062, 0.6997], ["Al", 0.8282, 0.3181, 0.7791], ["O", 0.7839, 0.3783, 0.7442], ["O", 0.489, 0.6784, 0.9196], ["O", 0.4499, 0.9931, 0.719], ["O", 0.5257, 0.4536, 0.7954], ["O", 0.843, 0.5601, 0.6953], ["O", 0.4604, 0.6782, 0.8055], ["O", 0.5645, 0.5671, 0.6891], ["O", 0.6411, 0.8511, 0.7465], ["Al", 0.0032, 0.6787, 0.9475], ["O", 0.129, 0.3079, 0.6387], ["O", 0.857, 0.6897, 0.6423], ["O", 0.9649, 0.4754, 0.6446], ["O", 0.4959, 0.2486, 0.7583], ["O", 0.0376, 0.7057, 0.8544], ["Al", 0.374, 0.5183, 0.9435], ["O", 0.0275, 0.9467, 0.873], ["O", 0.8098, 0.1663, 0.7555], ["O", 0.0006, 0.526, 0.9624], ["O", 0.4624, 0.1486, 0.9111], ["Al", 0.7315, 0.0695, 0.8267], ["O", 0.569, 0.4148, 0.8538], ["Er", 0.0459, 0.7159, 0.804], ["Al", 0.4166, 0.3895, 0.8764], ["O", 0.2815, 0.3635, 0.6832], ["O", 0.9899, 0.3746, 0.71], ["Al", 0.4288, 0.007, 0.827], ["O", 0.2202, 0.3934, 0.8081], ["O", 0.7495, 0.6991, 0.8773], ["Er", 0.3098, 0.8544, 0.6782], ["O", 0.3181, 0.9814, 0.8607], ["Er", 0.1424, 0.466, 0.6745], ["Al", 0.6513, 0.4169, 0.7621], ["Al", 0.3177, 0.5687, 0.8322], ["O", 0.5184, 0.0105, 0.6464], ["O", 0.9381, 0.9817, 0.7418], ["Al", 0.4737, 0.0336, 0.8854], ["O", 0.8403, 0.0187, 0.8513], ["O", 0.4821, 0.5093, 0.6405], ["O", 0.15, 0.8342, 0.6434], ["O", 0.8445, 0.6757, 0.9652], ["Al", 0.072, 0.9206, 0.7344], ["O", 0.0159, 0.1583, 0.911], ["O", 0.2872, 0.8484, 0.8053], ["Al", 0.6892, 0.0955, 0.6675], ["O", 0.0096, 0.0228, 0.9626], ["O", 0.217, 0.3582, 0.961], ["Al", 0.8031, 0.428, 0.6675], ["Er", 0.0122, 0.5792, 0.7306], ["O", 0.1177, 0.0499, 0.8185], ["O", 0.9422, 0.7032, 0.9138], ["O", 0.3585, 0.7429, 0.8535], ["O", 0.8112, 0.9827, 0.7993], ["O", 0.0788, 0.1287, 0.6955], ["Al", 0.8933, 0.063, 0.9414], ["Al", 0.8121, 0.2444, 0.7194], ["O", 0.8268, 0.1596, 0.6418], ["Al", 0.7342, 0.6357, 0.7061], ["Al", 0.4186, 0.1351, 0.7287], ["Al", 0.9353, 0.751, 0.8778], ["O", 0.3501, 0.1617, 0.964], ["O", 0.8463, 0.82, 0.6925], ["Al", 0.2538, 0.2524, 0.7161], ["O", 0.867, 0.768, 0.8186], ["O", 0.5223, 0.5298, 0.9643], ["Al", 0.992, 0.8305, 0.6655], ["O", 0.1559, 0.8289, 0.9631], ["O", 0.6534, 0.3709, 0.643], ["Er", 0.2899, 0.2348, 0.786], ["O", 0.3735, 0.7393, 0.7549], ["O", 0.5013, 0.9947, 0.9633], ["O", 0.4796, 0.7811, 0.6925], ["O", 0.3369, 0.6585, 0.6445], ["Al", 0.5049, 0.1589, 0.948], ["O", 0.2097, 0.6272, 0.9001], ["O", 0.1777, 0.6536, 0.698], ["Al", 0.5669, 0.3384, 0.8197], ["Al", 0.7982, 0.9945, 0.7616], ["Er", 0.6382, 0.6397, 0.8357], ["Al", 0.4238, 0.8151, 0.7907], ["Al", 0.0555, 0.3948, 0.8103], ["O", 0.4786, 0.8962, 0.9069], ["Al", 0.8939, 0.9974, 0.7039], ["O", 0.2688, 0.2154, 0.8733], ["O", 0.652, 0.8212, 0.6433], ["O", 0.0366, 0.7728, 0.7571], ["Er", 0.7124, 0.6945, 0.9285], ["Er", 0.2253, 0.187, 0.9261], ["O", 0.4153, 0.2462, 0.6999], ["Al", 0.9255, 0.9542, 0.8231], ["O", 0.1289, 0.5307, 0.8369], ["O", 0.4156, 0.5421, 0.8606], ["O", 0.6578, 0.842, 0.9638], ["O", 0.6505, 0.3113, 0.9634], ["Al", 0.2024, 0.0553, 0.854], ["O", 0.3028, 0.3721, 0.7464], ["O", 0.3262, 0.2056, 0.6436], ["O", 0.7223, 0.3864, 0.7978], ["Al", 0.5157, 0.6812, 0.665], ["O", 0.0247, 0.003, 0.6433], ["O", 0.5639, 0.9888, 0.8028], ["Er", 0.4775, 0.588, 0.7598]]}, "structure_after_r2scan": {"lattice_angstrom": [[9.228, 5.328, 0.0], [-9.228, 5.328, 0.0], [0.0, 0.0, 45.173]], "sites_fractional": [["Si", 0.9891, 0.4926, 0.608], ["Si", 0.1616, 0.8307, 0.6074], ["Si", 0.999, 0.9957, 0.6063], ["Si", 0.1569, 0.3275, 0.6038], ["Si", 0.3293, 0.6621, 0.6078], ["Si", 0.3305, 0.1712, 0.6072], ["Si", 0.4941, 0.4993, 0.6051], ["Si", 0.6624, 0.8283, 0.6079], ["Si", 0.5015, 0.0001, 0.6093], ["Si", 0.6609, 0.3378, 0.6072], ["Si", 0.8339, 0.6675, 0.6071], ["Si", 0.8298, 0.1636, 0.6065], ["C", 0.1613, 0.6622, 0.5948], ["C", 0.3327, 0.0007, 0.5957], ["C", 0.163, 0.1632, 0.5919], ["C", 0.3267, 0.4972, 0.5921], ["C", 0.4963, 0.8318, 0.594], ["C", 0.4954, 0.3329, 0.5925], ["C", 0.6648, 0.6646, 0.593], ["C", 0.8308, 0.9959, 0.5937], ["C", 0.6629, 0.1679, 0.594], ["C", 0.8295, 0.4992, 0.593], ["C", 0.9989, 0.8322, 0.5921], ["C", 0.9931, 0.3316, 0.5919], ["Si", 0.1654, 0.6653, 0.5517], ["Si", 0.3337, 0.0003, 0.552], ["Si", 0.1661, 0.1655, 0.5505], ["Si", 0.3322, 0.5, 0.5506], ["Si", 0.4993, 0.8332, 0.5517], ["Si", 0.4993, 0.333, 0.5508], ["Si", 0.6668, 0.6665, 0.5512], ["Si", 0.8328, 0.9987, 0.5514], ["Si", 0.6657, 0.1669, 0.5516], ["Si", 0.8328, 0.4998, 0.5512], ["Si", 0.9997, 0.8331, 0.5508], ["Si", 0.9983, 0.3334, 0.5506], ["C", 0.1667, 0.5, 0.5371], ["C", 0.3333, 0.8333, 0.5371], ["C", 0.1667, 1.0, 0.5371], ["C", 0.3333, 0.3333, 0.5371], ["C", 0.5, 0.6667, 0.5371], ["C", 0.5, 0.1667, 0.5371], ["C", 0.6667, 0.5, 0.5371], ["C", 0.8333, 0.8333, 0.5371], ["C", 0.6667, 1.0, 0.5371], ["C", 0.8333, 0.3333, 0.5371], ["C", 0.0, 0.6667, 0.5371], ["C", 0.0, 0.1667, 0.5371], ["Si", 0.1667, 0.5, 0.4952], ["Si", 0.3333, 0.8333, 0.4952], ["Si", 0.1667, 1.0, 0.4952], ["Si", 0.3333, 0.3333, 0.4952], ["Si", 0.5, 0.6667, 0.4952], ["Si", 0.5, 0.1667, 0.4952], ["Si", 0.6667, 0.5, 0.4952], ["Si", 0.8333, 0.8333, 0.4952], ["Si", 0.6667, 1.0, 0.4952], ["Si", 0.8333, 0.3333, 0.4952], ["Si", 0.0, 0.6667, 0.4952], ["Si", 0.0, 0.1667, 0.4952], ["C", 0.1667, 0.6667, 0.4812], ["C", 0.3333, 0.0, 0.4812], ["C", 0.1667, 0.1667, 0.4812], ["C", 0.3333, 0.5, 0.4812], ["C", 0.5, 0.8333, 0.4812], ["C", 0.5, 0.3333, 0.4812], ["C", 0.6667, 0.6667, 0.4812], ["C", 0.8333, 0.0, 0.4812], ["C", 0.6667, 0.1667, 0.4812], ["C", 0.8333, 0.5, 0.4812], ["C", 0.0, 0.8333, 0.4812], ["C", 0.0, 0.3333, 0.4812], ["Si", 0.1667, 0.6667, 0.4394], ["Si", 0.3333, 0.0, 0.4394], ["Si", 0.1667, 0.1667, 0.4394], ["Si", 0.3333, 0.5, 0.4394], ["Si", 0.5, 0.8333, 0.4394], ["Si", 0.5, 0.3333, 0.4394], ["Si", 0.6667, 0.6667, 0.4394], ["Si", 0.8333, 0.0, 0.4394], ["Si", 0.6667, 0.1667, 0.4394], ["Si", 0.8333, 0.5, 0.4394], ["Si", 0.0, 0.8333, 0.4394], ["Si", 0.0, 0.3333, 0.4394], ["C", 1.0, 0.5, 0.4256], ["C", 0.1667, 0.8333, 0.4256], ["C", 0.0, 0.0, 0.4256], ["C", 0.1667, 0.3333, 0.4256], ["C", 0.3333, 0.6667, 0.4256], ["C", 0.3333, 0.1667, 0.4256], ["C", 0.5, 0.5, 0.4256], ["C", 0.6667, 0.8333, 0.4256], ["C", 0.5, 1.0, 0.4256], ["C", 0.6667, 0.3333, 0.4256], ["C", 0.8333, 0.6667, 0.4256], ["C", 0.8333, 0.1667, 0.4256], ["Si", 1.0, 0.5, 0.3837], ["Si", 0.1667, 0.8333, 0.3837], ["Si", 0.0, 0.0, 0.3837], ["Si", 0.1667, 0.3333, 0.3837], ["Si", 0.3333, 0.6667, 0.3837], ["Si", 0.3333, 0.1667, 0.3837], ["Si", 0.5, 0.5, 0.3837], ["Si", 0.6667, 0.8333, 0.3837], ["Si", 0.5, 1.0, 0.3837], ["Si", 0.6667, 0.3333, 0.3837], ["Si", 0.8333, 0.6667, 0.3837], ["Si", 0.8333, 0.1667, 0.3837], ["C", 0.1667, 0.6667, 0.3697], ["C", 0.3333, 0.0, 0.3697], ["C", 0.1667, 0.1667, 0.3697], ["C", 0.3333, 0.5, 0.3697], ["C", 0.5, 0.8333, 0.3697], ["C", 0.5, 0.3333, 0.3697], ["C", 0.6667, 0.6667, 0.3697], ["C", 0.8333, 0.0, 0.3697], ["C", 0.6667, 0.1667, 0.3697], ["C", 0.8333, 0.5, 0.3697], ["C", 0.0, 0.8333, 0.3697], ["C", 0.0, 0.3333, 0.3697], ["H", 0.1667, 0.6667, 0.3461], ["H", 0.3333, 0.0, 0.3461], ["H", 0.1667, 0.1667, 0.3461], ["H", 0.3333, 0.5, 0.3461], ["H", 0.5, 0.8333, 0.3461], ["H", 0.5, 0.3333, 0.3461], ["H", 0.6667, 0.6667, 0.3461], ["H", 0.8333, 0.0, 0.3461], ["H", 0.6667, 0.1667, 0.3461], ["H", 0.8333, 0.5, 0.3461], ["H", 0.0, 0.8333, 0.3461], ["H", 0.0, 0.3333, 0.3461], ["Si", 0.0016, 0.5021, 0.9983], ["Si", 0.1677, 0.8328, 0.999], ["Si", 0.0041, 0.0023, 0.9996], ["Si", 0.1767, 0.3382, 0.9979], ["Si", 0.3362, 0.6671, 0.0006], ["Si", 0.3381, 0.1668, 0.9999], ["Si", 0.5082, 0.505, 0.0003], ["Si", 0.6695, 0.8361, 0.0006], ["Si", 0.5031, 0.9992, 0.001], ["Si", 0.6684, 0.3321, 0.9994], ["Si", 0.836, 0.6683, 0.0012], ["Si", 0.8357, 0.1656, 0.9982], ["C", 0.1695, 0.6672, 0.0135], ["C", 0.3356, 0.9994, 0.0135], ["C", 0.1716, 0.1692, 0.0126], ["C", 0.3382, 0.5019, 0.0138], ["C", 0.5021, 0.8338, 0.0143], ["C", 0.5028, 0.3351, 0.0136], ["C", 0.6711, 0.6706, 0.0143], ["C", 0.8369, 0.0011, 0.0138], ["C", 0.6703, 0.1664, 0.0136], ["C", 0.8341, 0.4992, 0.0137], ["C", 0.0035, 0.8361, 0.0139], ["C", 0.0049, 0.3346, 0.0112], ["Si", 0.1669, 0.6666, 0.0553], ["Si", 0.3333, 0.9995, 0.0555], ["Si", 0.1676, 0.1674, 0.0552], ["Si", 0.3336, 0.4998, 0.0556], ["Si", 0.5002, 0.8335, 0.056], ["Si", 0.5004, 0.3337, 0.0555], ["Si", 0.6675, 0.6675, 0.056], ["Si", 0.8339, 0.0, 0.0555], ["Si", 0.6676, 0.1667, 0.0554], ["Si", 0.8332, 0.4993, 0.0554], ["Si", 0.0006, 0.834, 0.0556], ["Si", 0.001, 0.3336, 0.0545], ["C", 0.1667, 0.5, 0.0696], ["C", 0.3333, 0.8333, 0.0696], ["C", 0.1667, 1.0, 0.0696], ["C", 0.3333, 0.3333, 0.0696], ["C", 0.5, 0.6667, 0.0696], ["C", 0.5, 0.1667, 0.0696], ["C", 0.6667, 0.5, 0.0696], ["C", 0.8333, 0.8333, 0.0696], ["C", 0.6667, 1.0, 0.0696], ["C", 0.8333, 0.3333, 0.0696], ["C", 0.0, 0.6667, 0.0696], ["C", 0.0, 0.1667, 0.0696], ["Si", 0.1667, 0.5, 0.1115], ["Si", 0.3333, 0.8333, 0.1115], ["Si", 0.1667, 1.0, 0.1115], ["Si", 0.3333, 0.3333, 0.1115], ["Si", 0.5, 0.6667, 0.1115], ["Si", 0.5, 0.1667, 0.1115], ["Si", 0.6667, 0.5, 0.1115], ["Si", 0.8333, 0.8333, 0.1115], ["Si", 0.6667, 1.0, 0.1115], ["Si", 0.8333, 0.3333, 0.1115], ["Si", 0.0, 0.6667, 0.1115], ["Si", 0.0, 0.1667, 0.1115], ["C", 0.1667, 0.6667, 0.1254], ["C", 0.3333, 0.0, 0.1254], ["C", 0.1667, 0.1667, 0.1254], ["C", 0.3333, 0.5, 0.1254], ["C", 0.5, 0.8333, 0.1254], ["C", 0.5, 0.3333, 0.1254], ["C", 0.6667, 0.6667, 0.1254], ["C", 0.8333, 0.0, 0.1254], ["C", 0.6667, 0.1667, 0.1254], ["C", 0.8333, 0.5, 0.1254], ["C", 0.0, 0.8333, 0.1254], ["C", 0.0, 0.3333, 0.1254], ["Si", 0.1667, 0.6667, 0.1672], ["Si", 0.3333, 0.0, 0.1672], ["Si", 0.1667, 0.1667, 0.1672], ["Si", 0.3333, 0.5, 0.1672], ["Si", 0.5, 0.8333, 0.1672], ["Si", 0.5, 0.3333, 0.1672], ["Si", 0.6667, 0.6667, 0.1672], ["Si", 0.8333, 0.0, 0.1672], ["Si", 0.6667, 0.1667, 0.1672], ["Si", 0.8333, 0.5, 0.1672], ["Si", 0.0, 0.8333, 0.1672], ["Si", 0.0, 0.3333, 0.1672], ["C", 1.0, 0.5, 0.181], ["C", 0.1667, 0.8333, 0.181], ["C", 0.0, 0.0, 0.181], ["C", 0.1667, 0.3333, 0.181], ["C", 0.3333, 0.6667, 0.181], ["C", 0.3333, 0.1667, 0.181], ["C", 0.5, 0.5, 0.181], ["C", 0.6667, 0.8333, 0.181], ["C", 0.5, 1.0, 0.181], ["C", 0.6667, 0.3333, 0.181], ["C", 0.8333, 0.6667, 0.181], ["C", 0.8333, 0.1667, 0.181], ["Si", 1.0, 0.5, 0.223], ["Si", 0.1667, 0.8333, 0.223], ["Si", 0.0, 0.0, 0.223], ["Si", 0.1667, 0.3333, 0.223], ["Si", 0.3333, 0.6667, 0.223], ["Si", 0.3333, 0.1667, 0.223], ["Si", 0.5, 0.5, 0.223], ["Si", 0.6667, 0.8333, 0.223], ["Si", 0.5, 1.0, 0.223], ["Si", 0.6667, 0.3333, 0.223], ["Si", 0.8333, 0.6667, 0.223], ["Si", 0.8333, 0.1667, 0.223], ["C", 0.1667, 0.6667, 0.2369], ["C", 0.3333, 0.0, 0.2369], ["C", 0.1667, 0.1667, 0.2369], ["C", 0.3333, 0.5, 0.2369], ["C", 0.5, 0.8333, 0.2369], ["C", 0.5, 0.3333, 0.2369], ["C", 0.6667, 0.6667, 0.2369], ["C", 0.8333, 0.0, 0.2369], ["C", 0.6667, 0.1667, 0.2369], ["C", 0.8333, 0.5, 0.2369], ["C", 0.0, 0.8333, 0.2369], ["C", 0.0, 0.3333, 0.2369], ["H", 0.1667, 0.6667, 0.2606], ["H", 0.3333, 0.0, 0.2606], ["H", 0.1667, 0.1667, 0.2606], ["H", 0.3333, 0.5, 0.2606], ["H", 0.5, 0.8333, 0.2606], ["H", 0.5, 0.3333, 0.2606], ["H", 0.6667, 0.6667, 0.2606], ["H", 0.8333, 0.0, 0.2606], ["H", 0.6667, 0.1667, 0.2606], ["H", 0.8333, 0.5, 0.2606], ["H", 0.0, 0.8333, 0.2606], ["H", 0.0, 0.3333, 0.2606], ["Al", 0.3872, 0.7081, 0.8931], ["Al", 0.1553, 0.6243, 0.8662], ["O", 0.0083, 0.4666, 0.7839], ["O", 0.6724, 0.5567, 0.7442], ["Al", 0.9067, 0.9927, 0.8861], ["Al", 0.4883, 0.832, 0.7282], ["O", 0.2297, 0.0731, 0.7417], ["O", 0.7173, 0.2441, 0.6875], ["O", 0.385, 0.3916, 0.915], ["Al", 0.4509, 0.3715, 0.671], ["O", 0.5905, 0.059, 0.8526], ["Al", 0.5038, 0.8321, 0.9446], ["O", 0.111, 0.8658, 0.698], ["O", 0.8311, 0.1477, 0.9624], ["O", 0.4134, 0.1381, 0.8152], ["O", 0.8645, 0.2243, 0.8133], ["O", 0.7881, 0.8953, 0.915], ["O", 0.3584, 0.6703, 0.9639], ["Al", 0.1558, 0.1763, 0.6597], ["O", 0.7721, 0.0492, 0.6992], ["Al", 0.827, 0.2989, 0.7796], ["O", 0.7878, 0.364, 0.7447], ["O", 0.4863, 0.6688, 0.9194], ["O", 0.4394, 0.9693, 0.7188], ["O", 0.5201, 0.4266, 0.7958], ["O", 0.8431, 0.5455, 0.6964], ["O", 0.4504, 0.6459, 0.8059], ["O", 0.5645, 0.5541, 0.6897], ["O", 0.6347, 0.8308, 0.7463], ["Al", 0.9999, 0.6704, 0.9474], ["O", 0.128, 0.302, 0.6394], ["O", 0.858, 0.6818, 0.6426], ["O", 0.9663, 0.469, 0.6451], ["O", 0.4951, 0.2278, 0.7576], ["O", 0.03, 0.6735, 0.8541], ["Al", 0.3729, 0.5108, 0.9431], ["O", 0.0173, 0.9178, 0.8731], ["O", 0.8082, 0.1478, 0.7554], ["O", 0.998, 0.5198, 0.9629], ["O", 0.4847, 0.1535, 0.9098], ["Al", 0.7255, 0.0423, 0.8264], ["O", 0.5667, 0.3814, 0.8543], ["Er", 0.0372, 0.6931, 0.8039], ["Al", 0.4152, 0.3574, 0.8777], ["O", 0.2789, 0.3545, 0.6843], ["O", 0.991, 0.3612, 0.7101], ["Al", 0.4224, 0.9806, 0.8271], ["O", 0.2126, 0.361, 0.8077], ["O", 0.7385, 0.6664, 0.8774], ["Er", 0.3064, 0.8356, 0.6779], ["O", 0.3178, 0.9632, 0.8613], ["Er", 0.1409, 0.4567, 0.6748], ["Al", 0.6489, 0.3961, 0.7621], ["Al", 0.3112, 0.5322, 0.8331], ["O", 0.5154, 0.0011, 0.6468], ["O", 0.9344, 0.9627, 0.7415], ["Al", 0.4789, 0.0281, 0.885], ["O", 0.8325, 0.9909, 0.8513], ["O", 0.4794, 0.5023, 0.6412], ["O", 0.1519, 0.8283, 0.6438], ["O", 0.8419, 0.6717, 0.9649], ["Al", 0.0693, 0.9021, 0.7345], ["O", 0.0016, 0.1369, 0.911], ["O", 0.2767, 0.8174, 0.8066], ["Al", 0.6869, 0.0844, 0.6676], ["O", 0.0079, 0.0185, 0.9629], ["O", 0.2152, 0.3543, 0.9612], ["Al", 0.8027, 0.4162, 0.6679], ["Er", 0.0104, 0.5617, 0.731], ["O", 0.114, 0.0254, 0.8195], ["O", 0.9327, 0.682, 0.9136], ["O", 0.3513, 0.7081, 0.8547], ["O", 0.8081, 0.9587, 0.7989], ["O", 0.0778, 0.1161, 0.6958], ["Al", 0.8769, 0.0388, 0.9419], ["Al", 0.8132, 0.2296, 0.7195], ["O", 0.8244, 0.1556, 0.642], ["Al", 0.7337, 0.6214, 0.7068], ["Al", 0.413, 0.1157, 0.7281], ["Al", 0.926, 0.7215, 0.877], ["O", 0.3486, 0.1573, 0.9631], ["O", 0.8453, 0.8054, 0.6927], ["Al", 0.2511, 0.2382, 0.7166], ["O", 0.8607, 0.7405, 0.8193], ["O", 0.5217, 0.5263, 0.9642], ["Al", 0.9937, 0.8213, 0.6654], ["O", 0.1515, 0.8222, 0.9631], ["O", 0.6542, 0.3622, 0.6434], ["Er", 0.29, 0.2143, 0.7861], ["O", 0.3667, 0.7115, 0.7555], ["O", 0.5006, 0.9923, 0.9633], ["O", 0.4726, 0.7617, 0.6928], ["O", 0.3312, 0.6517, 0.6448], ["Al", 0.507, 0.1582, 0.9473], ["O", 0.2033, 0.6166, 0.9021], ["O", 0.1751, 0.64, 0.6989], ["Al", 0.5633, 0.3092, 0.8197], ["Al", 0.7927, 0.9731, 0.7613], ["Er", 0.6283, 0.603, 0.8363], ["Al", 0.4123, 0.7827, 0.7917], ["Al", 0.0497, 0.3655, 0.8114], ["O", 0.4768, 0.8895, 0.9077], ["Al", 0.8927, 0.983, 0.7036], ["O", 0.2607, 0.1852, 0.8767], ["O", 0.6496, 0.814, 0.6437], ["O", 0.0341, 0.7529, 0.7573], ["Er", 0.7061, 0.673, 0.9276], ["Er", 0.2095, 0.1821, 0.9285], ["O", 0.4098, 0.231, 0.6999], ["Al", 0.9196, 0.928, 0.8231], ["O", 0.1228, 0.4858, 0.8408], ["O", 0.413, 0.5003, 0.8586], ["O", 0.6623, 0.8439, 0.9637], ["O", 0.6495, 0.3093, 0.9638], ["Al", 0.1946, 0.0294, 0.8555], ["O", 0.3035, 0.3541, 0.7475], ["O", 0.3252, 0.2014, 0.6438], ["O", 0.718, 0.3629, 0.7977], ["Al", 0.5157, 0.6695, 0.6651], ["O", 0.024, 0.9964, 0.6435], ["O", 0.5543, 0.9547, 0.8036], ["Er", 0.4744, 0.5653, 0.7608]]}, "definitions": "The barrier for holes is the channel's valence edge less the insulator's, and that for electrons is the insulator's conduction edge less the channel's. By our own rule, the glass's valence edge passes over one filled level for every 20 anions, which in oxides usually puts it 0.2 to 0.7 eV under the highest, and with nitrogen can put it further. Its conduction edge passes over up to as many empty levels that are spread over fewer than ten atoms.", "run_times": ["r²SCAN and HSE06 on the channel's crystal in our DFT code (8 atoms): 8 s on 16 vCPUs (Intel Xeon).", "melt, quench and vibrations of the glass with PET-MAD, 6 runs (115 atoms): 2,138 to 3,420 s each on 4 vCPUs (AMD EPYC).", "r²SCAN relaxation of the glass in our DFT code, 6 runs (115 atoms): 118 to 234 s each on 16 vCPUs (AMD EPYC, Intel Xeon).", "levels of the glass in our DFT code, once with HSE06 and twice with dielectric-dependent PBE0, 6 runs (115 atoms): 159 to 412 s each on 16 vCPUs (AMD EPYC, Intel Xeon).", "melt and quench of the insulator on the channel with PET-MAD, 10 runs (290 atoms): 1,156 to 3,574 s each on 16 vCPUs (AMD EPYC, Intel Xeon).", "r²SCAN relaxation of the stack in our DFT code, 10 runs (386 atoms): 184 to 381 s each on 16 vCPUs (AMD EPYC, Intel Xeon)."]}